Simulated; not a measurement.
{"material": "amorphous As₁₈Ge₁₆P₇Se₅₉", "nominal_atomic_percent": {"As": 18.0, "Ge": 16.0, "P": 7.0, "Se": 59.0}, "how_its_cells_were_made": "A learned potential (a NEP) cooled 6 melts of about 100 atoms (starting temperature 1200 K) at 0.7 K/ps, under 0.3 GPa, and another, PET-MAD, annealed them. VASP, in r²SCAN+rVV10 without spin, then relaxed each glass's atoms and volume at 0 K. The melts were cooled under a load, which was chosen to bring six trial glasses near their measured densities. So fast a quench leaves more disorder than a real glass has, and the composition may really crystallise or unmix.", "cell": "Number 3 of 6. One cell's values scatter about the glass's.", "atoms_in_the_cell": {"As": 17, "Ge": 16, "P": 7, "Se": 58}, "structure": {"method": "A learned potential's quench, last relaxed in r²SCAN+rVV10 by our DFT code.", "cubic_cell_side_angstrom": 14.28, "positions_angstrom": {"As": [[10.19, 3.88, 5.32], [2.59, 7.83, 1.36], [11.57, 12.25, 7.58], [12.97, 0.7, 5.49], [9.86, 5.29, 3.34], [2.23, 11.32, 0.11], [6.18, 0.27, 6.21], [13.93, 11.6, 8.14], [2.58, 8.33, 13.16], [6.43, 9.98, 5.23], [10.9, 2.43, 10.45], [2.69, 6.23, 6.77], [8.92, 9.81, 7.64], [12.97, 1.32, 9.64], [7.83, 11.92, 4.7], [2.2, 12.39, 6.17], [14.05, 4.23, 6.17]], "Ge": [[1.55, 7.07, 8.85], [5.69, 4.71, 1.93], [10.53, 12.07, 1.12], [0.78, 3.92, 9.54], [6.34, 7.18, 9.59], [12.44, 0.64, 1.89], [7.06, 3.03, 4.92], [0.3, 6.81, 1.34], [9.15, 10.43, 12.35], [5.29, 4.39, 10.32], [11.89, 14.08, 12.82], [8.78, 13.93, 10.65], [11.1, 6.13, 0.14], [9.26, 7.41, 11.58], [6.05, 1.65, 11.56], [3.87, 9.57, 8.07]], "P": [[4.67, 14.18, 14.25], [2.06, 1.73, 2.1], [13.23, 4.92, 8.37], [0.44, 13.85, 4.42], [2.56, 3.93, 2.42], [6.84, 7.2, 3.26], [12.01, 9.11, 1.43]], "Se": [[8.69, 6.74, 9.37], [13.26, 6.73, 13.6], [11.13, 4.29, 8.7], [11.0, 9.01, 11.9], [9.58, 11.73, 10.39], [12.29, 11.95, 13.82], [8.08, 4.77, 6.16], [9.65, 0.63, 12.67], [12.92, 13.52, 10.78], [4.97, 2.34, 5.71], [11.29, 9.98, 6.94], [1.93, 5.59, 10.68], [3.89, 2.58, 11.18], [7.24, 3.0, 2.54], [0.74, 9.89, 13.14], [6.43, 13.8, 10.55], [7.42, 3.31, 10.59], [3.64, 8.33, 6.05], [8.28, 8.5, 5.72], [13.38, 7.12, 8.66], [3.96, 11.88, 7.86], [11.39, 5.95, 5.12], [14.07, 13.24, 2.38], [11.2, 4.28, 1.61], [9.76, 5.36, 12.62], [11.14, 10.63, 2.9], [5.99, 9.45, 9.11], [4.1, 10.18, 13.34], [2.13, 10.01, 2.18], [13.22, 7.95, 2.98], [0.31, 2.32, 11.13], [0.6, 10.58, 6.18], [7.47, 8.75, 12.39], [9.73, 0.99, 8.89], [5.71, 13.05, 4.36], [0.44, 4.43, 1.73], [3.1, 0.29, 12.78], [8.33, 1.07, 5.41], [6.42, 1.47, 13.87], [1.81, 1.44, 4.36], [0.83, 13.7, 7.72], [5.34, 5.57, 8.17], [5.97, 9.26, 2.95], [8.14, 12.06, 7.11], [5.45, 6.41, 11.65], [12.48, 2.19, 3.65], [2.13, 9.18, 9.64], [6.86, 6.58, 1.04], [11.45, 13.15, 5.33], [4.06, 0.68, 2.11], [12.94, 1.57, 14.01], [0.64, 6.31, 5.43], [3.85, 4.14, 0.54], [10.18, 14.2, 2.03], [10.04, 7.94, 1.23], [1.62, 3.19, 7.43], [5.02, 5.8, 3.9], [8.49, 11.54, 0.05]]}}, "density": {"method": "The volume that VASP's r²SCAN+rVV10 gave after the learned potential's quench.", "known_error": "It was about 4% under the measured density in 32 chalcogenide glasses and films.", "g_per_cm3": 4.12}, "thermal_conductivity": {"method": "Calculated by the harmonic theory of Allen and Feldman, in r²SCAN+rVV10 without spin, by our plane-wave PAW DFT code. That relaxed the cell's atoms again at its volume, to 0.003 eV/Å, and found its force constants by perturbation theory, at 300 eV and Γ. They were interpolated to 4×4×4 wavevectors, with the long-ranged forces of the Born charges. A mode's diffusivity sums its couplings to the others by the heat flux, and we gave that sum's delta function a Gaussian's standard deviation of 0.43 meV, which is four spacings of the lower half of the modes. The modes have Bose–Einstein statistics, and the structure is frozen at every temperature. Anharmonicity, the long free paths of sound waves, any electrons' heat and a film's interfaces are left out.", "known_error": "It usually reads low, and it failed its check on changes. For about 35 chalcogenide glasses and films at room temperature, it gave a median of about 0.75 of the measured value, and 0.6 to 1.15 for eight in ten. Most bulk selenides read about 0.7, as did Ge₂Sb₂Te₅, the best-measured film, while one laboratory's films and two Te-rich glasses mostly read high. It followed the changes among bulk Ge–Ga–Se glasses, but among like tellurides it did worse than assuming none. Other temperatures are unchecked, and many such glasses soften or crystallise below 600 K.", "at_300_k_w_per_m_k": 0.134, "along_x_y_and_z_at_300_k_w_per_m_k": [0.143, 0.157, 0.101], "by_temperature_w_per_m_k": {"100 K": 0.12, "150 K": 0.128, "200 K": 0.131, "250 K": 0.133, "300 K": 0.134, "400 K": 0.135, "500 K": 0.135, "600 K": 0.136}}, "dielectric_response": {"method": "Perturbation theory in r²SCAN+rVV10 by our DFT code, on one shifted k-point, with the ions' part from the harmonic modes at Γ. One soft mode can dominate that part in a cell.", "known_error": "These weren't checked against measurements, and defect levels in a quenched cell's gap can inflate them. In 99 chalcogenide cells the electronic constant was a median 6% above that of a method in VASP, and the static one 9%.", "electronic_dielectric_constant": 6.98, "static_dielectric_constant": 12.2, "mean_born_charges_e": {"As": 1.38, "Ge": 2.37, "P": 0.92, "Se": -1.17}}, "run_times": ["r²SCAN+rVV10 relaxation, perturbation theory with a field and Allen–Feldman sums in our DFT code (98 atoms): 829 s on 16 vCPUs (AMD EPYC)."]}